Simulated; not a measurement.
{"formula": "Y3PtIn3Ge2", "space_group": "P-62m", "property": "plasma frequency and Fermi velocity", "method": {"name": "r²SCAN", "program": "The DFT code and BoltzTraP2 26.3.1", "known_error": "In our tests on 28 metals, its plasma frequencies missed the measured ones by 13% in the median and were mostly too high, most of all in the magnets Fe and FeSn, at 1.7 and 2.6 times the measured."}, "notes": ["BoltzTraP2 interpolated the bands from 96 irreducible k-points. The sums over the Fermi surface are at 300 K, without spin–orbit coupling. The plasma frequency is Drude's, unscreened. All electrons are taken to have one mean free path λ, which isn't calculated. Correlations that make electrons heavier are left out."], "values": {"plasma_frequency_eV": 3.32, "rms_fermi_velocity_1e5_m_per_s": 4.65, "resistivity_times_mean_free_path_1e-16_ohm_m2": 22.0, "lowest_plasma_frequency_eV": 3.0, "highest_plasma_frequency_eV": 3.47, "resistivity_times_mean_free_path_along_best_axis_1e-16_ohm_m2": 20.7, "resistivity_times_mean_free_path_along_worst_axis_1e-16_ohm_m2": 25.0}, "structure": {"cell": {"a": 7.319, "c": 4.313}, "sites": [["Y", "3f", 0.4072, 0, 0], ["Pt", "1a", 0, 0, 0], ["In", "3g", 0.7555, 0, 0.5], ["Ge", "2d", "1/3", "2/3", 0.5]], "relaxed_in": "r²SCAN", "starting_structure": "a calculated one from the Alexandria database"}, "ground_state": {"method": "r²SCAN", "program": "dft", "energy_above_hull_meV_per_atom": 12, "magnetic_order": "none"}, "notes_on_the_results": {"notes": ["The plasma frequency is 3.47 eV in the ab plane and 3.00 along c, with a root mean square of 3.32. On their own k-mesh, these sums have 0.43 states per eV and atom at the Fermi level.", "The resistivity times λ is 20.7 × 10⁻¹⁶ Ω m² in the ab plane and 25.0 along c, with a harmonic mean of 22.0."]}, "run_times": {"this_property": ["r²SCAN single point with band energies, 2 runs (9 atoms, 243 k-points): 13 s (bands at 48 k-points) and 18 s (bands at 96 k-points) on 4 vCPUs (AMD EPYC).", "r²SCAN single point with band energies (9 atoms, 243 k-points, bands at 320 k-points): 25 s on 16 vCPUs (AMD EPYC).", "BoltzTraP2, band interpolation and Boltzmann transport, 2 runs (9 atoms, 4 bands): 4 s (48 irreducible k-points) and 4 s (96 irreducible k-points) on 4 vCPUs (AMD EPYC).", "Together these used 9.3 vCPU-minutes."]}}